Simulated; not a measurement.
{"formula": "Sr3Ag4Sb4", "space_group": "Immm", "property": "orbital make-up of the electronic states", "method": {"name": "r²SCAN+rVV10, with Löwdin's projections of the states", "program": "our DFT code", "known_error": "In our tests on 61 crystals, our DFT code and VASP agreed within 0.05 eV on a centre and 1 point on a share nine times in ten, but another choice of orbitals often changes a share by 10 to 60% of itself, and typically moves a centre by 0.1 eV, or by 0.3 for an early metal's d and 0.7 for a metal's p."}, "notes": ["Our DFT code projects the states on free atoms' orbitals, made orthogonal by Löwdin's method, and our own script averages over energy, so counts and shares are approximate.", "A shell's centre is the mean energy of the middle 80% of its filled states, over all its element's atoms, and its marks are the means around their 10% and 90% points. Its count includes its share of the bonds, so a formally empty shell has one too.", "Energies are from the Fermi level, and states are counted down to −12 eV, or −17 for Sb 5s and Sb 5p. A shell may have gaps between its marks, so its centre is a mean and needn't be a level. Weight in a distant band can pull a mark far out, and the centre too.", "Densities of states are of both spins, and are converged to about 5%, except beside narrow peaks and in dips. Those at the Fermi level are averaged over about 0.1 eV, so beside a steep edge they take in its tail.", "The rest of the states lies in shells that aren't named, such as most elements' outer s, or in no orbital, as between the atoms. Most metals' empty p shells aren't projected on, so their neighbours' counts and shares take in part of that weight.", "The empty d shell of Sr is projected on for the shares, and not for the counts.", "The d shell of Sr is wide enough to take in part of the neighbours' states, so its weight at the Fermi level can be too high.", "These states are calculated without spin–orbit coupling, which would split Sb 5p."], "structure": {"cell": {"a": 4.844, "b": 7.464, "c": 15.777}, "sites": [["Sr", "2a", 0, 0, 0], ["Sr", "4j", 0.5, 0, 0.369], ["Ag", "8l", 0, 0.3086, 0.3303], ["Sb", "4h", 0, 0.1941, 0.5], ["Sb", "4i", 0, 0, 0.2171]], "relaxed_in": "r²SCAN+rVV10", "starting_structure": "a calculated one, made by putting other elements into a structure from the Materials Project or the Crystallography Open Database and relaxing it with the learned potential PET-OMat"}, "values": {"filled_shells": {"Ag 4d": {"electrons_per_atom": 9.9, "centre_eV": -5.11, "lower_mark_eV": -5.8, "upper_mark_eV": -4.0}, "Sb 5s": {"electrons_per_atom": 1.7, "centre_eV": -9.67, "lower_mark_eV": -10.8, "upper_mark_eV": -5.4}, "Sb 5p": {"electrons_per_atom": 4.4, "centre_eV": -2.77, "lower_mark_eV": -5.6, "upper_mark_eV": -0.9}}, "states_at_the_fermi_level_per_eV_per_atom": 0.15, "mean_states_per_eV_per_atom_in_ranges_from_the_fermi_level": {"−1.5 to 0 eV": 0.33, "−0.3 to 0 eV": 0.18, "0 to 0.3 eV": 0.12, "0 to 1.5 eV": 0.21}, "shares_at_the_fermi_level_percent": {"Sb 5p": 60, "Sr 4d": 21, "Ag 4d": 9, "Sb 5s": 3, "the rest": 6}, "states_at_the_fermi_level_per_eV_per_atom_of_its_element": {"Sr 4d": 0.12, "Ag 4d": 0.038, "Sb 5s": 0.013, "Sb 5p": 0.25}}, "ground_state": {"method": "r²SCAN+rVV10", "program": "our DFT code", "energy_above_hull_meV_per_atom": 7, "magnetic_order": "none"}, "notes_on_the_results": {"notes": ["Within 1.5 eV of the Fermi level the density of states, per eV and atom and averaged over about 0.1 eV, is highest (0.68) at the lower end of that range. Within 1.5 eV of the Fermi level it is lowest (0.10) at +0.40 eV."]}, "run_times": {"this_property": ["Our DFT code, r²SCAN+rVV10 single point with density of states, 2 runs (11 atoms, 8×8×8 k-mesh, 14×14×14 k-mesh for the density of states): 78 to 86 s each on 16 vCPUs (AMD EPYC).", "Of these, the runs added for the analysis of the shells (methods run: r²SCAN+rVV10) used 21 vCPU-minutes.", "Of these, the runs added for the analysis of the Fermi level (methods run: r²SCAN+rVV10) used 23 vCPU-minutes.", "A calculation may also rest on runs that weren't added for it."]}}